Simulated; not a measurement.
{"formula": "Fr2TcF6", "space_group": "P-3m1", "property": "lattice thermal conductivity", "of": {"temperature_K": 300}, "method": {"name": "the phonons' Boltzmann equation with three-phonon, four-phonon and isotope scattering but none by spins, and wave-like tunnelling between branches, on forces from r²SCAN", "program": "The DFT code, phono3py 4.13 and FourPhonon 1.3, with our own scripts for the force constants", "known_error": "In our tests near 300 K, some in PBEsol, crystals that were too anharmonic for this method or had imaginary modes came out at 0.3 to 4 times the measured value."}, "notes": ["The crystal is taken as perfectly ordered, and any mixing of its elements on one kind of site, as in a solid solution, would usually lower the conductivity, and greatly if their masses differ widely.", "Fr and Tc are each taken as one isotope, and the defects that radioactive decay leaves in a real crystal, which lower its conductivity, are left out.", "Wavevectors q are in the reciprocal axes of the conventional cell.", "The vibrations are calculated without spin–orbit coupling, which can shift them with such heavy atoms.", "The remaining notes are on the crystal's structure and ground state.", "Nearly all the compounds of Fr from which the hull is built are copies of like elements' compounds, so a missing competing phase is likelier than usual.", "r²SCAN can choose the wrong magnetic order, or give one to a crystal that really has none."], "caution": "Some of these results are doubtful; see the notes after them.", "structure": {"cell": {"a": 6.397, "c": 5.082}, "sites": [["Fr", "2d", "1/3", "2/3", 0.2975], ["Tc", "1a", 0, 0, 0], ["F", "6i", 0.1464, 0.8536, 0.7877]], "relaxed_in": "r²SCAN", "starting_structure": "a guess, made by putting other elements into another crystal's structure, with its cell estimated from like compounds, by learned potentials and a fit to DFT's volumes"}, "values": {"conductivity_W_per_m_K": null}, "ground_state": {"method": "r²SCAN", "program": "dft", "energy_above_hull_meV_per_atom": 0, "magnetic_order": "antiferromagnetic", "kind_of_order_is_decided_in_this_method": false}, "notes_on_the_results": {"notes": ["The conductivity isn't settled, since at 300 K the calculated widths of its phonons are on average 10.9% of their frequencies, and we trust this perturbation theory only up to 8%. Without four-phonon scattering, whose calculated rates are unsure once they are so high, the mean width would be 2.6%. The fitted force constants give no imaginary phonon.", "The solution itself came to 0.75 W/(m K), as a mean over directions. That and the figures below may be far off, and count as no values. In our tests, crystals that were too anharmonic mostly came out at 0.4 to 0.9 times their measured conductivities, but CuI at 4 times. The force constants were fitted to the forces in 52 randomly displaced supercells, with Born charges found by perturbation theory with PBEsol+U, on the crystal as relaxed in that, with a U of 3.5 eV on Tc.", "By direction, the solution came to 0.80 W/(m K) in the plane of a and b, and 0.65 along c.", "The forces are those of the antiferromagnetic state that was calculated, at 0 K. Its spins then have less symmetry than the crystal, so the fit averages the force constants over their domains, and misses the harmonic forces by 0.5%. Heat that the spins carry is left out, and so is their scattering of phonons. That scattering would lower the lattice's part, above all where the spins are disordered. In our test at 300 K, MnF₂, MnO and MnTe, and NiO and Fe₂O₃ with a U, came out at 0.7 to 1.4 times their measured conductivities, but Cr₂O₃ at 3.4 times.", "The heat capacity is 1.81 MJ/(m³ K). In displacements as large as classical thermal motion's, the cubic forces are 21% of the harmonic ones. The strongest bonds set that figure, which says little of a loosely held atom. Over all the modes, most of which carry little heat, the phonons' widths are on average 10.9% of their frequencies, and would be 2.6% without four-phonon scattering. Four-phonon collisions make 22% of the scattering of those that carry the heat.", "Half of the heat is carried by phonons below 32 cm⁻¹, and nine tenths below 190, in a spectrum that reaches 599 and whose widest gap runs from 276 to 500. Half is carried by free paths of over 6.5 nm, in modes that hold 1.8% of the heat capacity. Half is carried by phonons that are faster than 1.3 km/s, and half by those that live longer than 4.7 ps. These medians follow whichever modes still carry the heat, so more scattering can raise them.", "By frequency, in steps of 50 cm⁻¹ from zero, the shares of the heat are 77, 13, 0, 1, 4 and 1%, with 5% above 300. By branch, counted from the lowest at each wavevector, the first 6 carry 20, 26, 24, 5, 4 and 7%, and the other 21 together 15%.", "These are the 8 modes with the largest shares of the heat on this mesh of 1,053 wavevectors, each with its number of equivalent wavevectors, its frequency, speed and lifetime, and their joint share: branch 3 at q = (1/9, 0, 0), ×6, 18 cm⁻¹, 2.7 km/s, 12 ps, 4.1%; branch 2 at q = (1/9, 0, 0), ×6, 9 cm⁻¹, 1.5 km/s, 34 ps, 3.3%; branch 3 at q = (0, 0, 1/13), ×2, 11 cm⁻¹, 2.1 km/s, 56 ps, 2.8%; branch 3 at q = (0, 1/9, 1/13), ×6, 23 cm⁻¹, 2.6 km/s, 8.2 ps, 2.0%; branch 3 at q = (1/9, 1/9, 1/13), ×12, 33 cm⁻¹, 2.4 km/s, 5.8 ps, 1.9%; branch 1 at q = (1/9, 0, 1/13), ×6, 11 cm⁻¹, 1.4 km/s, 26 ps, 1.9%; branch 3 at q = (1/9, 0, 1/13), ×6, 20 cm⁻¹, 2.3 km/s, 9.2 ps, 1.8%; branch 1 at q = (0, 1/9, 1/13), ×6, 10 cm⁻¹, 1.2 km/s, 34 ps, 1.6%. The modes nearest Γ also stand for the longer waves that the mesh misses, so their shares, and those of the lowest frequencies, depend on the mesh. The four-phonon rates are sampled at random, so the lifetime and share of a mode that is scattered mostly that way can be far off.", "It would be 36% higher without four-phonon scattering, the same with one isotope of each element, and the same by relaxation times, which treat every collision as resisting the flow. Tunnelling between modes gives 23% of it, or 0.17 W/(m K), which is left out of the shares of the heat above. Our own correction for the longest sound waves, which phono3py's mesh samples poorly, gives 7% of the conductivity. In grains of 100 nm, whose walls scatter every phonon, it is 0.68 W/(m K), or 91% as much. That includes 0.17 W/(m K) of tunnelling, which was calculated again with the walls' scattering added to the modes' widths. Of the heat in those grains, tunnelling aside, half is carried below 33 cm⁻¹ and nine tenths below 214, and the lowest three branches carry 66%. With tunnelling, the conductivity within such a grain is 0.73 W/(m K) along a, 0.73 along b and 0.59 along c. Tunnelling isn't calculated again for the mean values without four-phonon scattering and with one isotope of each element, but is held at 0.17 W/(m K).", "By the fitted force constants, the lowest optical mode at Γ is 44 cm⁻¹, moving the atoms mostly along c, with 100% of its kinetic energy on Fr; and the lowest mode of the waves that double the cell, at L, is 34 cm⁻¹, moving the atoms mostly perpendicular to c, with 80% of its kinetic energy on Fr and 10% on F. Under 40 cm⁻¹ the fit can be off by tens of cm⁻¹, and can hide a weak instability. A mode can be low because its atoms are heavy, so these shares needn't show which atom is held most loosely.", "At 300 K its phonons are strongly damped. Heat then also shifts their frequencies, which is left out, and can change the value by a third or more.", "A separate calculation of its harmonic spectrum, by frozen waves, found no imaginary mode at its own wavevectors.", "The remaining notes are on the crystal's structure and ground state.", "The magnetic order is undecided, since the lowest states are too close to rank with confidence.", "Without a U, the gap in r²SCAN of a compound with moments on an open d shell can be several times too narrow."]}, "run_times": {"this_property": ["Drawing of randomly displaced supercells: 1 s on 4 vCPUs (Intel Xeon).", "r²SCAN single point, 56 runs (spin-polarised): from 27 s (54 atoms, 4 k-points) to 5.1 min (90 atoms, 2×2×2 k-mesh) on 16 vCPUs (AMD EPYC), summing to 63 min.", "PBEsol+U single point (18 atoms, 24 k-points, spin-polarised): 10 s on 4 vCPUs (AMD EPYC).", "PBEsol+U single point (18 atoms, 108 k-points, spin-polarised): 11 s on 16 vCPUs (AMD EPYC).", "PBEsol+U relaxation (18 atoms, 24 k-points, spin-polarised, 6 steps): 27 s on 16 vCPUs (AMD EPYC).", "PBEsol+U single point with band energies, 2 runs (18 atoms, 108 k-points, spin-polarised): 14 s (bands at 10 k-points) and 16 s (bands at 65 k-points) on 16 vCPUs (AMD EPYC).", "PBEsol+U DFPT permittivity and Born charges with their ground state (18 atoms, 36 k-points, spin-polarised): 80 s on 16 vCPUs (AMD EPYC).", "phono3py and FourPhonon, phonon Boltzmann transport with three-phonon scattering and randomly sampled four-phonon processes, after a fit of force constants to given forces (9 atoms, 1,053 three-phonon q-points): 3.2 min on 16 vCPUs (AMD EPYC).", "Together these used 18 vCPU-hours."]}}